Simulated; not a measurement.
{"formula": "Co3PdN", "space_group": "Pm-3m", "property": "magnetocrystalline anisotropy and orbital moments", "method": {"name": "r²SCAN with spin–orbit coupling, by second variation with a local stand-in for r²SCAN's exchange–correlation kernel in the spins' response", "program": "dft", "known_error": "We haven't tested its orbital moments against measurements."}, "notes": ["Orbital moments are means over a site's atoms, within atomic spheres, in second variation, and positive where parallel to the atom's spin.", "The finest k-mesh has 686 points, with 43 empty bands and a smearing of 0.1 eV.", "The remaining notes are on the crystal's structure and ground state.", "r²SCAN can give a metal moments that are too large, or that the real one lacks, and can choose the wrong order."], "structure": {"cell": {"a": 3.79}, "sites": [["Co", "3c", 0, 0.5, 0.5], ["Pd", "1a", 0, 0, 0], ["N", "1b", 0.5, 0.5, 0.5]], "relaxed_in": "r²SCAN", "starting_structure": "a calculated one, made by putting other elements into a structure from the Materials Project or the Crystallography Open Database and relaxing it with the learned potential PET-OMat"}, "values": {"anisotropy_constant_MJ_per_m3": null, "spin_magnetisation_T": 1.21, "orbital_moments_μB": {"spins along a": {"Co": 0.061, "Pd": 0.017, "N": 0.003}}}, "ground_state": {"method": "r²SCAN", "program": "dft", "energy_above_hull_meV_per_atom": 0, "magnetic_order": "ferromagnetic"}, "notes_on_the_results": {"notes": ["Spin–orbit coupling is added to the collinear state by second variation. In r²SCAN the spin moments within atomic spheres are Co 1.74, Pd 0.24, N 0.14 μB.", "The crystal and its order are cubic, so to second order in the coupling no direction is favoured. The fourth-order constant that is left isn't calculated. In a metal it is usually some hundredths of a MJ/m³, but can be much more where an atom has a large orbital moment."]}, "run_times": {"this_property": ["r²SCAN single point with force-theorem magnetic anisotropy (5 atoms, 686 k-points, spin-polarised): 22 s on 4 vCPUs (AMD EPYC)."]}}